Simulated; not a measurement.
{"property": "segregation of a dopant, solute or vacancy to a planar fault", "host": "Os", "host_structure": "hcp", "fault": "I2 stacking fault on (0 0 0 1)", "guest": "W on a site of Os", "series": ["Guests on sites of Os at the I2 stacking fault on (0 0 0 1) in hcp Os"], "definition": "A segregation energy is that of the cell with the guest at a site, less that with it at the reference, 11.9 Å from the fault's middle. A negative one means that the fault binds the guest.", "method": "r²SCAN, with plane waves and PAW, in a fixed periodic cell of 144 sites, in which the faults lie 26 Å apart and the guest 9.5 Å from its images. The learned potential PET-MAD, which knows no charge, relaxed 15 starts, with the guest or its neighbours pushed off each site. r²SCAN relaxed every atom, from each ideal site, keeping each start's symmetry. The plane waves faded out smoothly about a cutoff of 540 eV, with Gaussian smearing of 0.2 eV, and energies are taken to zero width. It was relaxed on 4×4×1 k-points, and its energy is on 7×7×2. The DFT code's search for lower electronic states ran on each final structure, on the coarser mesh, and included magnetic ones. PBEsol and RPBE repeated the main sites as single points on r²SCAN's structures, at 330 and 330 eV. The structures were scaled by 0.997 for PBEsol and 1.010 for RPBE, which brings the pure host to that functional's own volume. There is no spin–orbit coupling, and no vibration or temperature. Neighbours are listed out to 3.26 Å, or to 1.22 times the nearest one's distance if that is more.", "known_errors": "No segregation energy has been checked directly. The changes that they imply in an intrinsic fault's energy missed their check against four measured alloys of Cu and Ag, with 5 to 10% of solute: all fell, as measured, but the median error was 75% (8 mJ/m²), and the three of Cu fell too far. Wider or longer cells, or denser k-meshes, moved the energies of ten substitutional solutes in nonmagnetic elemental metals by 0.005 eV (5%) on average, and at most by 0.02. Larger cells weren't tried in compounds. A search with three times the starts and no symmetry changed one of 13 cases drawn at random, none of them an interstitial, by over 0.01 eV. That was Ni in TiN, by 0.06, which can leave its site in several directions. A metal's expansion is an estimate, corrected by the finer mesh's stress and a guessed stiffness, and can differ by 0.05 Å from its relaxed structure's.", "doubts": ["Some of these results are doubtful; see the notes after them."], "segregation_energy_on_the_site_nearest_the_fault's_middle_eV": {"r2SCAN": -0.059, "PBEsol": -0.057, "RPBE": -0.056}, "agreement": "The methods agree on the sign. They span 0.003, or 5% of their mean size.", "sites": [{"height_ang": -1.13, "segregation_energy_eV": {"r2SCAN": -0.059, "PBEsol": -0.057, "RPBE": -0.056}, "r2SCAN": {"without_the_guest": {"stacking": "cubic", "neighbours_ang": "3 Os at 2.678, 6 Os at 2.738, 3 Os at 2.753", "bader_charge_e": -0.02}, "neighbours_ang": "1 Os at 2.692, 2 Os at 2.697, 8 Os at 2.755, 1 Os at 2.763", "move_off_the_site_ang": 0.01, "bader_charge_e": 1.04, "segregation_on_the_coarser_mesh_eV": -0.037}}, {"height_ang": -3.29, "segregation_energy_eV": {"r2SCAN": -0.006, "PBEsol": -0.005, "RPBE": -0.009}, "r2SCAN": {"without_the_guest": {"stacking": "hexagonal", "neighbours_ang": "3 Os at 2.661, 3 Os at 2.678, 6 Os at 2.738", "bader_charge_e": 0.02}, "neighbours_ang": "3 Os at 2.678, 3 Os at 2.694, 6 Os at 2.746", "move_off_the_site_ang": 0.01, "bader_charge_e": 1.09, "segregation_on_the_coarser_mesh_eV": -0.017}}, {"height_ang": -5.43, "segregation_energy_eV": {"r2SCAN": -0.013}, "r2SCAN": {"without_the_guest": {"stacking": "hexagonal", "neighbours_ang": "3 Os at 2.661, 3 Os at 2.684, 6 Os at 2.738", "bader_charge_e": 0.0}, "neighbours_ang": "3 Os at 2.669, 3 Os at 2.700, 6 Os at 2.747", "move_off_the_site_ang": 0.0, "bader_charge_e": 1.08, "segregation_on_the_coarser_mesh_eV": -0.018}}, {"height_ang": -9.76, "segregation_energy_eV": {"r2SCAN": 0.017}, "r2SCAN": {"without_the_guest": {"stacking": "hexagonal", "neighbours_ang": "6 Os at 2.675, 6 Os at 2.738", "bader_charge_e": 0.0}, "neighbours_ang": "6 Os at 2.686, 6 Os at 2.748", "move_off_the_site_ang": 0.0, "bader_charge_e": 1.08, "segregation_on_the_coarser_mesh_eV": 0.014}}, {"height_ang": -11.91, "role": "the reference", "stands_at_eV": 0.0, "r2SCAN": {"without_the_guest": {"stacking": "hexagonal", "neighbours_ang": "3 Os at 2.673, 3 Os at 2.678, 6 Os at 2.738", "bader_charge_e": 0.0}, "neighbours_ang": "3 Os at 2.684, 3 Os at 2.690, 6 Os at 2.747", "move_off_the_site_ang": 0.0, "bader_charge_e": 1.07}}], "change_in_the_fault's_energy_for_each_percent_of_those_sites_mJ_per_m2": {"about": "It's an estimate for dilute guests spread at random, with no segregation. One part sums the energies on the 6 atomic planes of Os nearest the fault, and is uncertain by about 2.5, from the reference alone. The other is from the fault's own stress, as each per cent changes the lattice by +0.041%, taken as alike along all axes.", "r2SCAN": -1.7, "its_parts": {"from_the_sites": -3.8, "from_the_lattice": 2.1}}, "relaxation_volume_at_the_reference_from_the_cell's_pressure_r2SCAN_ang3": 1.7, "clean_fault_r2SCAN": {"energy_mJ_per_m2": 810, "expansion_along_the_normal_ang": 0.08, "volume_for_each_site_ang3": 14.06}, "perfect_crystal_r2SCAN": {"space_group": "P6_3/mmc (194)", "unstrained_cell_to_which_the_indices_refer": {"a_ang": 2.738, "b_ang": 2.738, "c_ang": 4.318, "alpha": 90.0, "beta": 90.0, "gamma": 120.0}, "bulk_modulus_at_fixed_shape_and_sites_GPa": 427}, "structures_r2SCAN": {"about": "The atoms are those nearest the guest, in Å from it, with z along the fault's normal.", "cell_ang": [[8.214, -4.743, 0.0], [0.0, 9.485, 0.0], [-1.369, -0.79, 25.987]], "at_a_height_of_-1.13_ang": ["W 0.000 0.000 0.000", "Os -1.366 -0.788 -2.182", "Os 0.006 1.587 -2.180", "Os 1.378 -0.788 -2.180", "Os -1.378 -2.383 -0.013", "Os -2.753 -0.002 -0.013", "Os 1.382 -2.383 -0.013", "Os -1.373 2.388 -0.013", "Os 1.375 2.388 -0.012", "Os 2.756 -0.003 -0.012", "Os 0.011 -1.593 2.250", "Os -1.374 0.806 2.250", "Os 1.390 0.803 2.250", "Os 0.006 -3.155 -2.173", "Os -2.729 1.582 -2.173", "Os 2.741 1.583 -2.174", "Os -2.728 -1.575 2.243", "Os 2.744 -1.575 2.241", "Os 0.008 3.163 2.241", "Os 0.005 0.003 -4.312", "Os -1.365 -0.788 4.405", "Os 0.004 1.583 4.406", "Os 1.373 -0.788 4.406", "Os -1.363 3.955 -2.180", "Os 2.744 -3.158 -2.180", "Os 4.113 -0.787 -2.180", "Os 1.375 3.955 -2.180", "Os -1.347 -3.940 2.243", "Os -4.085 0.803 2.243", "Os 1.366 -3.941 2.242"], "at_the_reference": ["W 0.000 0.000 0.000", "Os 1.376 0.794 2.163", "Os 0.000 -1.589 2.162", "Os -1.376 0.795 2.162", "Os 0.001 -1.588 -2.171", "Os -1.375 0.795 -2.171", "Os 1.376 0.795 -2.172", "Os -1.379 -2.375 -0.002", "Os -2.746 -0.007 -0.002", "Os 1.367 2.383 -0.002", "Os 2.747 -0.007 -0.002", "Os 1.381 -2.375 -0.002", "Os -1.367 2.384 -0.002", "Os -2.737 -1.580 2.154", "Os 2.736 -1.581 2.154", "Os -0.001 3.160 2.154", "Os -2.735 -1.579 -2.163", "Os 2.737 -1.580 -2.163", "Os 0.001 3.160 -2.163", "Os -0.001 0.000 4.305", "Os 0.001 0.001 -4.310", "Os -1.367 -3.952 2.157", "Os 1.367 -3.952 2.157", "Os -4.106 0.792 2.157", "Os -2.739 3.160 2.157", "Os 2.739 3.160 -2.165", "Os 4.106 0.792 -2.165", "Os 1.368 -3.951 -2.165", "Os -2.738 3.160 -2.165", "Os -4.107 -2.371 -0.002"]}, "notes_on_the_results": {"doubts": ["The two farthest sites differ by 0.017 eV, or 29% of the largest energy near the fault, so the reference is that uncertain."]}, "run_times": ["r²SCAN relaxation of the perfect crystal, in the DFT code (2 atoms): 24 s on 8 vCPUs (AMD EPYC).", "r²SCAN relaxation of a fault, with single points of it and of the perfect crystal, in the DFT code (12 atoms): 602 s on 16 vCPUs (AMD EPYC 9755).", "a search of a guest's sites and forms on the learned potential PET-MAD (144 atoms): 52 s on 16 vCPUs (AMD EPYC).", "r²SCAN runs of the wide cell without a guest, in the DFT code, 2 runs (144 atoms): 514 to 1,464 s each on 16 vCPUs (AMD EPYC 9755, Intel Xeon).", "r²SCAN relaxation and single point of a guest at one site, in the DFT code, 4 runs (144 atoms): 3,845 to 9,720 s each on 16 vCPUs (AMD EPYC, Intel Xeon).", "r²SCAN relaxation and single point of a guest at one site, in the DFT code (144 atoms): 65 s on one H100.", "PBEsol search for the perfect crystal's volume, in the DFT code (2 atoms): 12 s on 8 vCPUs (AMD EPYC).", "PBEsol single points on r²SCAN's structures, in the DFT code, 3 runs (144 atoms): 845 to 2,165 s each on 16 vCPUs (AMD EPYC, Intel Xeon).", "RPBE search for the perfect crystal's volume, in the DFT code (2 atoms): 15 s on 8 vCPUs (AMD EPYC).", "RPBE single points on r²SCAN's structures, in the DFT code, 3 runs (144 atoms): 1,002 to 1,495 s each on 16 vCPUs (AMD EPYC, AMD EPYC 9755, Intel Xeon 6975P-C)."]}